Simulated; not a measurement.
{"formula": "Na2LiBr3", "space_group": "Immm", "property": "band gap", "method": {"name": "HSE06, without phonons or spin–orbit coupling, but for the values that name the coupling", "program": "dft"}, "notes": ["The change that spin–orbit coupling makes to the gap is from HSE06 made self-consistent with it."], "structure": {"cell": {"a": 4.044, "b": 5.795, "c": 12.223}, "sites": [["Na", "4i", 0, 0, 0.3313], ["Li", "2a", 0, 0, 0], ["Br", "2d", 0.5, 0, 0.5], ["Br", "4j", 0.5, 0, 0.1559]], "relaxed_in": "r²SCAN+rVV10", "starting_structure": "a calculated one from the Alexandria database"}, "values": {"band_gap_eV": 5.63, "gap_type": "direct", "valence_top_at": "Γ", "conduction_bottom_at": "Γ", "least_direct_gap_eV": 5.63, "band_gap_with_spin_orbit_eV": 5.45, "least_direct_gap_with_spin_orbit_eV": 5.45}, "ground_state": {"method": "r²SCAN+rVV10", "program": "dft", "energy_above_hull_meV_per_atom": 13, "band_gap_eV": 5.15, "magnetic_order": "none"}, "notes_on_the_results": {"on_the_method": {"known_error": "In our tests on ten ionic halides to which it gave 4 to 6 eV, HSE06 was 1.1 to 2.6 eV narrower than the measured band gap."}}, "run_times": {"this_property": ["HSE06 single point with band energies (6 atoms, 48 k-points, bands at 2 k-points): 7 s on 16 vCPUs (Intel Xeon).", "r²SCAN+SOC single point with band energies (6 atoms, 48 k-points, with a search for the band edges over many further k-points): 6 s on 16 vCPUs (Intel Xeon).", "HSE06+SOC single point (6 atoms, 48 k-points): 28 s on 16 vCPUs (Intel Xeon).", "r²SCAN single point, 2 runs (6 atoms): 5 s (64 k-points) and 10 s (243 k-points) on 4 vCPUs (Intel Xeon).", "r²SCAN single point with band energies, 2 runs (6 atoms, 64 k-points): 6 s (bands at 4 k-points) and 11 s (bands at 91 k-points) on 4 vCPUs (Intel Xeon).", "Together these used 13 vCPU-minutes."]}}